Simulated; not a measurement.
{"formula": "Pb2CdPtO6", "space_group": "Cmmm", "property": "Bader charges", "method": {"name": "r²SCAN, with Bader's analysis of the density", "program": "our DFT code", "known_error": "In our tests on over 100 crystals, our DFT code's and VASP's mean charges of an element differed by 0.01 e in the median, and by about 0.3 e at most, in perchlorates, where our DFT code's match a calculation with all the electrons."}, "notes": ["Sites are numbered by element in the order of the structure's list, and are given only where an element's atoms differ by 0.05 e or more.", "A Bader charge is not an oxidation state: in a salt it's usually smaller, and in an alloy it also counts how the atoms share the space.", "Our own script averages the atoms' charges, and gives any maximum of the density on a bond between two like atoms of a non-metal or metalloid to those atoms.", "Electrons between the atoms, as in an electride, count as an atom's unless the density has a maximum there.", "The values leave out spin–orbit coupling.", "The remaining notes are on the crystal's structure and ground state.", "Without a U, r²SCAN can turn an insulating oxide or halide with moments into a metal.", "r²SCAN can give a metal moments that are too large, or that the real one lacks, and can choose the wrong order."], "caution": "The crystal's structure or ground state is in some doubt; see the notes after the results.", "structure": {"cell": {"a": 7.663, "b": 10.596, "c": 3.439}, "sites": [["Pb", "4e", 0.25, 0.25, 0], ["Cd", "2c", 0.5, 0, 0.5], ["Pt", "2d", 0, 0, 0.5], ["O", "4i", 0, 0.3519, 0], ["O", "8q", 0.1931, 0.1244, 0.5]], "relaxed_in": "r²SCAN", "starting_structure": "a calculated one, made by putting other elements into a structure from the Materials Project or the Crystallography Open Database and relaxing it with the learned potential PET-OMat"}, "values": {"mean_charges_e": {"Pb": 2.05, "Cd": 1.34, "Pt": 1.01, "O": -1.07}, "charges_of_unlike_sites_e": {"O1": -1.13, "O2": -1.05}, "mean_basin_volumes_Å3": {"Pb": 14.8, "Cd": 15.0, "Pt": 19.0, "O": 12.7}}, "ground_state": {"method": "r²SCAN", "program": "our DFT code", "energy_above_hull_meV_per_atom": 62, "magnetic_order": "ferromagnetic", "kind_of_order_is_decided_in_this_method": false}, "notes_on_the_results": {"notes": ["The remaining notes are on the crystal's structure and ground state.", "The magnetic order is undecided, since the lowest states are too close to rank with confidence.", "Spin–orbit coupling takes the ground state's density of states at the Fermi level from 0.12 to 0.14 per eV per atom."]}, "run_times": {"this_property": ["Our DFT code, r²SCAN single point with Bader charges (10 atoms, 660 k-points, spin-polarised): 29 s on 16 vCPUs (Intel Xeon)."]}}